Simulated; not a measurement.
{"formula": "LuTiO3", "space_group": "Pnma", "property": "magnetic ground state among collinear orders", "method": {"name": "r²SCAN+U (U = 1.4 eV on Ti)", "program": "dft", "known_error": "On oxides and halides with a U in our tests, it told rightly whether a magnet has a net moment or is an antiferromagnet in 158 of 184, missed measured ordered moments by 0.3 μB on average, and gave an order to 10 of 11 that really have none. Its competing phases and elements may have used one too. Put on one zero, their energies agreed within 0.13 meV per atom in nine of ten, but about one magnetic run in fifty ended in another state."}, "notes": ["The moments are spins alone, and a site's is that within a sphere whose radius is about 0.4 of its atom's shortest bond.", "A U can give moments to a compound with one d electron that really has none, as it does the metal SrVO₃, and VO₂, whose ions really pair."], "caution": "Some of these results are doubtful; see the notes after them.", "values": {"magnetic_order": "ferromagnetic", "kind_of_order_is_decided_in_this_method": true, "net_moment_μB_per_formula_unit": 1.0, "magnetisation_T": 0.21, "site_moments_μB": {"Ti": 0.68}, "list_of_orders": [{"order": "parallel spins", "energy_meV_per_magnetic_atom": 0}, {"order": "spins opposed in half of the Ti–Ti pairs at 3.79 Å, none at 3.86 Å and none at 5.66 Å", "energy_meV_per_magnetic_atom": 2.1}, {"order": "spins opposed in all of the Ti–Ti pairs at 3.79 Å, none at 3.86 Å and none at 5.66 Å", "energy_meV_per_magnetic_atom": 4.2}, {"order": "spins opposed in none of the Ti–Ti pairs at 3.79 Å, half at 3.86 Å and none at 5.66 Å", "energy_meV_per_magnetic_atom": 7.9}, {"order": "spins opposed in none of the Ti–Ti pairs at 3.79 Å, all at 3.86 Å and none at 5.66 Å", "energy_meV_per_magnetic_atom": 16.8}]}, "structure": {"cell": {"a": 5.66, "b": 7.578, "c": 5.261}, "sites": [["Lu", "4c", 0.0759, 0.25, 0.4753], ["Ti", "4a", 0, 0, 0], ["O", "4c", 0.4475, 0.25, 0.6358], ["O", "8d", 0.1865, 0.5633, 0.6878]], "relaxed_in": "r²SCAN+U (U = 1.4 eV on Ti)", "starting_structure": "a calculated one from the Open Quantum Materials Database"}, "ground_state": {"method": "r²SCAN+U", "program": "dft", "energy_above_hull_meV_per_atom": 0}, "notes_on_the_results": {"notes": ["By their coarse meshes of k-points, the list's energies can be several meV off.", "The pairs that O bridges at over 140° are Ti–O–Ti at 3.86 Å (141°).", "This is the lowest state found from 18 collinear starts. The list's distances and energies, per Ti, are from rougher runs with fewer k-points, on the structure relaxed from parallel spins. With the two compared states relaxed and with the full k-points, the best other state of short period lies 4.0 meV per Ti higher. An order that turns over less often, as with two layers up and two down, lies closer to parallel spins, at +2.1 meV per Ti with the full k-points, but isn't counted as the best other state. The list leaves out further states, from +8.6 up.", "The electrons with a U may settle in several states, and this is the lowest that a search found in this cell."]}}